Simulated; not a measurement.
{"material": "amorphous SiO₂/largely crystalline HfO₂ with an oxide layer of 50% Ca and 50% Nb, at 3.6×10¹⁴ cations/cm²", "family": "thinner and thicker dipole layers between amorphous silica and largely crystalline hafnia", "design": {"dopant": "Ca", "codopant": "Nb", "share": 50, "cations": 4}, "added_cations_1e14_per_cm2": {"Ca": 1.81, "Nb": 1.81}, "method": "Learned potentials made this structure. NEP89 quenched the two films, and PET-MAD relaxed them, and then, with every mass set to 25 u, melted the middle of the stack at 5000 K, held it at 3200 K for 4.5 ps, cooled it to 1400 K in 9 ps and then to 100 K, and relaxed it. r²SCAN at 500 eV (PAW, Γ point, dipole correction) then relaxed it for up to 12 steps, towards 0.12 eV/Å. Atoms tagged 0 stayed where the potentials put them, and those tagged 2 moved as one body. The undoped stacks' and crystalline oxides' values were calculated beforehand in the DFT code, with the same PAW files. A threshold shift is the vacuum step of a blank, which is the same stack with a layer of HfO₂, less this stack's. The blank's layer has as many cations as this one. What HSE06 adds to the blank is taken from a blank with eight. No cell was tested for whether bonds still join the silica to the hafnia.", "check_against_measurements": "At this dose the method failed its check. With La, Al and Y, mean shifts from the blank were 0.165 V off, where predicting no shift gives 0.166, though the three came out in the measured order. From the stack with no layer, which wasn't the check's zero, they were 0.05 V off. The measured values were interpolated or scaled from other doses, and the other elements and quantities are unchecked at this one. No measured shift was compared for Ca. No measured shift was compared for Nb.", "limits": "There is no silicon channel, gate metal or fixed charge, and the layer was put at the interface by hand. The potentials have no explicit long-range electrostatics. PET-MAD's energies favour large dipoles more than r²SCAN's do, so it probably exaggerates differences between layers. The slab's free faces can set its gap. The melt's height is fixed by an assumed volume for each oxide, which the added thickness mostly repeats.", "note": "This is one small glass. Its step scatters from glass to glass by 0.6 to 1.2 V, depending on the layer, so only the mean of many is a prediction. A state's shares are as the DFT code divides it among the atoms, and another division would give other shares.", "zero_of_the_shifts": "The blank only adds HfO₂ to HfO₂, which should shift nothing, yet its vacuum step lies 0.21 ± 0.05 V from that of the stack with no layer, for an unknown cause. So the zero of these shifts is unsure by about that much, and those from the blank were mostly more negative than the measured ones.", "threshold_shift_of_all_cells_V": {"mean": -0.224, "standard_error": 0.067, "cells": 128, "mean_from_the_stack_with_no_layer": -0.011}, "r2SCAN": {"vacuum_step_hafnia_less_silica_eV": -2.148, "slab_gap_eV": 3.452, "highest_filled_state_shares": {"O": 0.95, "Si": 0.04, "Hf": 0.0, "Ca": 0.01, "Nb": 0.0}, "lowest_empty_state_shares": {"O": 0.32, "Si": 0.02, "Hf": 0.06, "Ca": 0.01, "Nb": 0.59}, "threshold_shift_V": 0.774, "largest_force_left_eV_per_angstrom": 0.097, "dopants": {"Ca": {"effective_coordination_number": 4.44, "oxygen_bond_angstrom": 2.344, "share_of_its_oxygens_on_Si": 0.82, "share_of_its_oxygens_on_Hf": 0.27}, "Nb": {"effective_coordination_number": 4.4, "oxygen_bond_angstrom": 1.92, "share_of_its_oxygens_on_Si": 0.4, "share_of_its_oxygens_on_Hf": 0.5}}, "Si_O_Si_bridges": 43, "oxygens_on_one_Si": 11, "O_O_bonds": 0}, "structure_from_the_learned_potentials": {"cell_angstrom": [10.5, 10.5, 28.0], "elements": "O O O O Si O Si O O O O O Si O O Si Si Si O Si Si O O O Si O Si O O Si O O O Si O O O O O Si Si O O Si O O O O O Si Si O O O O O O Si Si O Si O O O Si Si O O Si O O Si O Hf Hf O O O O O O O O O O O O Hf O O Hf Hf O O O Hf Hf O O Hf O Hf Hf O Hf Hf Hf Hf O O Hf O Hf O O O O O O O O O O Hf O O O O Hf Hf Hf Hf O O O O Hf O Hf O O Hf O O O O O O O Ca O Ca O Nb Nb", "tags": "01001111001000010100011011110001001000001110110010001011111100011010110121211222221112211222122211121112112111222212111121112122211212222221211111111111111", "positions_angstrom": [[7.958, 3.794, 7.758], [6.235, 8.524, 10.113], [5.118, 6.359, 5.458], [9.864, 5.05, 6.207], [2.899, 9.694, 9.682], [0.806, 2.842, 9.894], [3.226, 4.114, 11.198], [6.404, 10.187, 12.117], [9.252, 0.925, 7.909], [0.346, 1.408, 5.776], [4.827, 4.456, 11.696], [6.62, 9.999, 7.772], [1.799, 3.466, 8.72], [5.679, 4.941, 7.546], [5.818, 0.955, 5.599], [7.912, 6.241, 15.233], [1.825, 1.175, 6.454], [6.368, 8.609, 11.736], [1.164, 7.209, 6.664], [4.845, 2.131, 6.149], [5.746, 4.946, 5.914], [6.4, 3.64, 9.809], [6.725, 2.333, 11.997], [1.703, 10.051, 6.459], [0.932, 1.363, 10.569], [5.022, 8.027, 12.464], [8.335, 6.234, 12.12], [7.313, 4.93, 12.003], [5.318, 7.782, 7.787], [0.31, 5.913, 7.238], [3.46, 8.271, 6.113], [2.875, 2.837, 12.013], [8.858, 8.914, 8.938], [5.643, 9.071, 8.721], [2.983, 8.762, 10.999], [2.117, 8.838, 8.538], [7.311, 4.863, 5.449], [4.976, 3.59, 5.397], [1.847, 2.175, 7.742], [2.095, 8.552, 6.939], [9.474, 7.482, 9.58], [9.995, 9.431, 16.728], [7.798, 0.68, 10.14], [9.296, 1.217, 6.28], [10.059, 5.751, 12.136], [3.122, 3.946, 9.56], [4.357, 10.012, 9.038], [9.771, 6.56, 8.264], [8.493, 6.561, 10.451], [6.4, 3.652, 8.23], [5.002, 7.804, 6.187], [8.697, 2.614, 5.703], [0.287, 7.726, 10.645], [8.28, 0.032, 5.73], [10.332, 0.279, 10.098], [8.75, 0.535, 12.623], [2.716, 7.569, 13.224], [9.0, 0.035, 9.233], [7.429, 0.869, 11.722], [3.501, 10.188, 13.259], [6.719, 10.214, 6.134], [3.318, 1.574, 5.876], [5.481, 2.404, 7.659], [0.691, 1.438, 12.184], [10.03, 1.246, 13.318], [8.514, 4.124, 6.261], [2.312, 0.631, 10.128], [6.064, 8.851, 5.51], [6.343, 3.82, 11.39], [7.562, 7.731, 12.318], [1.253, 4.799, 7.971], [3.542, 8.802, 12.555], [6.202, 2.45, 20.779], [8.972, 9.573, 18.445], [7.667, 2.447, 22.172], [4.794, 9.512, 16.886], [9.788, 1.895, 16.733], [0.949, 5.95, 20.782], [0.949, 9.454, 20.779], [0.952, 2.453, 20.789], [8.925, 9.463, 20.581], [3.713, 7.704, 22.538], [7.026, 6.166, 18.066], [7.832, 3.691, 17.749], [9.408, 2.649, 13.818], [6.519, 4.195, 22.601], [3.676, 9.464, 20.582], [0.895, 0.565, 16.552], [5.051, 2.537, 17.045], [3.711, 4.202, 22.548], [5.089, 7.698, 21.072], [7.672, 5.947, 22.17], [10.316, 4.262, 15.857], [1.274, 7.702, 22.591], [8.927, 2.451, 20.59], [5.083, 0.7, 21.071], [5.969, 4.433, 17.33], [1.988, 9.282, 16.447], [8.526, 6.125, 13.802], [10.333, 0.703, 21.074], [4.841, 0.713, 18.916], [5.882, 7.753, 17.161], [3.318, 9.463, 18.344], [6.524, 7.698, 22.597], [3.192, 6.148, 18.44], [6.206, 0.629, 17.253], [7.672, 9.452, 22.168], [3.57, 2.417, 18.426], [10.26, 0.637, 18.934], [2.348, 0.777, 18.175], [2.421, 5.95, 22.168], [6.199, 9.449, 20.782], [2.42, 2.451, 22.176], [8.959, 4.202, 22.545], [10.074, 4.238, 18.953], [1.267, 0.7, 22.6], [2.022, 2.298, 16.077], [2.627, 4.644, 14.676], [2.248, 7.838, 18.731], [7.213, 1.567, 15.807], [8.958, 0.699, 22.546], [9.734, 7.669, 18.882], [2.491, 4.15, 18.015], [8.98, 5.88, 18.36], [6.516, 0.7, 22.597], [4.893, 4.203, 18.997], [3.709, 0.703, 22.544], [1.271, 4.204, 22.603], [10.336, 7.703, 21.069], [9.126, 2.388, 18.556], [0.609, 7.807, 15.949], [10.335, 4.199, 21.077], [7.253, 4.712, 15.533], [8.926, 5.953, 20.585], [8.963, 7.704, 22.538], [3.679, 5.948, 20.585], [2.42, 9.455, 22.166], [3.676, 2.455, 20.59], [5.084, 4.196, 21.076], [4.6, 5.982, 16.908], [6.2, 5.946, 20.786], [8.557, 3.022, 15.51], [4.765, 7.705, 18.904], [7.702, 0.906, 18.558], [0.408, 0.579, 14.53], [9.117, 6.628, 16.358], [7.234, 9.186, 17.544], [2.394, 5.495, 11.682], [1.62, 6.236, 16.789], [4.187, 5.936, 13.516], [6.632, 7.22, 15.383], [2.618, 1.583, 13.701], [0.423, 7.526, 14.012], [1.628, 4.242, 16.12], [1.011, 6.838, 12.202]]}, "structure_after_r2SCAN": {"cell_angstrom": [10.5, 10.5, 28.0], "elements": "O O O O Si O Si O O O O O Si O O Si Si Si O Si Si O O O Si O Si O O Si O O O Si O O O O O Si Si O O Si O O O O O Si Si O O O O O O Si Si O Si O O O Si Si O O Si O O Si O Hf Hf O O O O O O O O O O O O Hf O O Hf Hf O O O Hf Hf O O Hf O Hf Hf O Hf Hf Hf Hf O O Hf O Hf O O O O O O O O O O Hf O O O O Hf Hf Hf Hf O O O O Hf O Hf O O Hf O O O O O O O Ca O Ca O Nb Nb", "tags": "01001111001000010100011011110001001000001110110010001011111100011010110121211222221112211222122211121112112111222212111121112122211212222221211111111111111", "positions_angstrom": [[7.958, 3.794, 7.758], [6.203, 8.493, 10.102], [5.118, 6.359, 5.458], [9.864, 5.05, 6.207], [2.89, 9.706, 9.672], [0.772, 2.853, 9.864], [3.19, 4.1, 11.2], [6.284, 10.165, 12.079], [9.252, 0.925, 7.909], [0.346, 1.408, 5.776], [4.782, 4.429, 11.713], [6.62, 9.999, 7.772], [1.799, 3.466, 8.72], [5.679, 4.941, 7.546], [5.818, 0.955, 5.599], [7.465, 6.278, 14.929], [1.825, 1.175, 6.454], [6.271, 8.581, 11.72], [1.164, 7.209, 6.664], [4.845, 2.131, 6.149], [5.746, 4.946, 5.914], [6.33, 3.581, 9.796], [6.654, 2.296, 11.983], [1.703, 10.051, 6.459], [0.896, 1.367, 10.514], [4.914, 8.012, 12.435], [8.264, 6.214, 12.01], [7.296, 4.876, 11.886], [5.318, 7.782, 7.787], [0.31, 5.913, 7.238], [3.46, 8.271, 6.113], [2.816, 2.839, 12.033], [8.858, 8.914, 8.938], [5.643, 9.071, 8.721], [2.907, 8.786, 11.0], [2.117, 8.838, 8.538], [7.311, 4.863, 5.449], [4.976, 3.59, 5.397], [1.847, 2.175, 7.742], [2.095, 8.552, 6.939], [9.435, 7.484, 9.545], [9.435, 9.521, 16.379], [7.728, 0.656, 10.091], [9.296, 1.217, 6.28], [9.996, 5.74, 12.056], [3.123, 3.907, 9.564], [4.357, 10.012, 9.038], [9.771, 6.56, 8.264], [8.419, 6.573, 10.375], [6.4, 3.652, 8.23], [5.002, 7.804, 6.187], [8.697, 2.614, 5.703], [0.25, 7.728, 10.58], [8.28, 0.032, 5.73], [10.296, 0.273, 10.082], [8.655, 0.441, 12.529], [2.594, 7.559, 13.224], [8.965, 0.031, 9.217], [7.323, 0.825, 11.662], [3.382, 10.161, 13.295], [6.719, 10.214, 6.134], [3.318, 1.574, 5.876], [5.481, 2.404, 7.659], [0.61, 1.466, 12.12], [9.878, 1.279, 13.167], [8.514, 4.124, 6.261], [2.286, 0.646, 10.093], [6.064, 8.851, 5.51], [6.274, 3.781, 11.366], [7.491, 7.718, 12.264], [1.253, 4.799, 7.971], [3.444, 8.788, 12.556], [5.584, 2.51, 20.369], [8.344, 9.609, 18.044], [7.049, 2.508, 21.761], [4.228, 9.57, 16.463], [9.226, 1.988, 16.351], [0.331, 6.01, 20.372], [0.331, 9.515, 20.368], [0.334, 2.513, 20.378], [8.307, 9.523, 20.171], [3.095, 7.764, 22.127], [6.418, 6.255, 17.647], [7.248, 3.826, 17.396], [9.163, 2.68, 13.527], [5.901, 4.256, 22.191], [3.058, 9.524, 20.172], [0.332, 0.636, 16.477], [4.457, 2.606, 16.591], [3.093, 4.262, 22.138], [4.471, 7.758, 20.662], [7.053, 6.007, 21.76], [9.765, 4.346, 15.6], [0.656, 7.763, 22.18], [8.309, 2.511, 20.179], [4.465, 0.76, 20.661], [5.388, 4.479, 16.912], [1.449, 9.358, 16.26], [8.386, 6.06, 13.684], [9.715, 0.763, 20.663], [4.283, 0.8, 18.48], [5.315, 7.816, 16.691], [2.775, 9.488, 17.981], [5.906, 7.758, 22.187], [2.668, 6.218, 18.062], [5.62, 0.698, 16.81], [7.054, 9.512, 21.757], [2.926, 2.468, 17.948], [9.656, 0.695, 18.501], [1.76, 0.759, 18.046], [1.803, 6.01, 21.757], [5.58, 9.51, 20.372], [1.802, 2.512, 21.766], [8.341, 4.262, 22.134], [9.482, 4.281, 18.568], [0.649, 0.76, 22.19], [1.608, 2.397, 16.163], [2.125, 4.613, 14.466], [1.696, 7.866, 18.428], [6.685, 1.704, 15.426], [8.34, 0.76, 22.136], [9.135, 7.732, 18.509], [1.894, 4.292, 17.799], [8.35, 5.915, 18.013], [5.898, 0.76, 22.186], [4.323, 4.282, 18.57], [3.091, 0.763, 22.134], [0.653, 4.264, 22.192], [9.718, 7.763, 20.659], [8.484, 2.462, 18.141], [0.095, 7.902, 15.687], [9.717, 4.26, 20.666], [6.709, 4.777, 15.135], [8.308, 6.013, 20.175], [8.345, 7.764, 22.128], [3.061, 6.008, 20.175], [1.802, 9.515, 21.756], [3.058, 2.515, 20.18], [4.465, 4.257, 20.666], [4.054, 6.034, 16.406], [5.582, 6.006, 20.375], [8.075, 3.105, 15.06], [4.22, 7.763, 18.464], [7.098, 0.955, 18.133], [0.205, 0.684, 14.429], [8.588, 6.725, 16.099], [6.663, 9.244, 17.073], [2.358, 5.492, 11.623], [1.118, 6.311, 16.456], [4.008, 5.907, 13.578], [6.166, 7.246, 14.949], [2.448, 1.56, 13.689], [0.176, 7.665, 13.774], [1.071, 4.352, 15.892], [0.94, 6.827, 12.111]]}, "run_times": ["melt and quench of 2 cells with the learned potential PET-MAD, 64 runs (155 atoms): 2,238 to 5,243 s each on 4 vCPUs (AMD EPYC, Intel Xeon).", "r²SCAN relaxation, 128 runs (155 atoms): 98 to 640 s each on 16 vCPUs (AMD EPYC, Intel Xeon).", "HSE06 single point, 4 runs (155 atoms): 400 to 647 s each on 16 vCPUs (AMD EPYC)."]}